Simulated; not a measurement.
{"formula": "Ba2Ru2Ga5", "space_group": "P4/mmm", "property": "orbital make-up of the electronic states", "method": {"name": "r²SCAN, with Löwdin's projections of the states", "program": "our DFT code", "known_error": "In our tests on 61 crystals, our DFT code and VASP agreed within 0.05 eV on a centre and 1 point on a share nine times in ten, but another choice of orbitals often changes a share by 10 to 60% of itself, and typically moves a centre by 0.1 eV, or by 0.3 for an early metal's d and 0.7 for a metal's p."}, "notes": ["Our DFT code projects the states on free atoms' orbitals, made orthogonal by Löwdin's method, and our own script averages over energy, so counts and shares are approximate.", "A shell's centre is the mean energy of the middle 80% of its filled states, over all its element's atoms, and its marks are the means around their 10% and 90% points. Its count includes its share of the bonds, so a formally empty shell has one too.", "Energies are from the Fermi level, and states are counted down to −12 eV, or −17 for Ba 5p, Ga 4s and Ga 4p. A shell may have gaps between its marks, so its centre is a mean and needn't be a level. Weight in a distant band can pull a mark far out, and the centre too.", "Densities of states are of both spins, and are converged to about 5%, except beside narrow peaks and in dips. Those at the Fermi level are averaged over about 0.1 eV, so beside a steep edge they take in its tail.", "The rest of the states lies in shells that aren't named, such as most elements' outer s, or in no orbital, as between the atoms. Most metals' empty p shells aren't projected on, so their neighbours' counts and shares take in part of that weight.", "The empty d shell of Ba is projected on for the shares, and not for the counts.", "The d shell of Ba is wide enough to take in part of the neighbours' states, so its weight at the Fermi level can be too high.", "These states are calculated without spin–orbit coupling, which would split Ba 5p."], "values": {"filled_shells": {"Ba 5p": {"electrons_per_atom": 5.9, "centre_eV": -14.12, "lower_mark_eV": -14.4, "upper_mark_eV": -13.5}, "Ru 4d": {"electrons_per_atom": 7.5, "centre_eV": -2.28, "lower_mark_eV": -4.1, "upper_mark_eV": -1.1}, "Ga 4s": {"electrons_per_atom": 1.4, "centre_eV": -6.04, "lower_mark_eV": -7.5, "upper_mark_eV": -4.1}, "Ga 4p": {"electrons_per_atom": 2.1, "centre_eV": -2.23, "lower_mark_eV": -6.3, "upper_mark_eV": -0.5}}, "states_at_the_fermi_level_per_eV_per_atom": 0.25, "mean_states_per_eV_per_atom_in_ranges_from_the_fermi_level": {"−1.5 to 0 eV": 0.49, "−0.3 to 0 eV": 0.31, "0 to 0.3 eV": 0.28, "0 to 1.5 eV": 0.44}, "shares_at_the_fermi_level_percent": {"Ga 4p": 43, "Ru 4d": 25, "Ba 5d": 24, "Ga 4s": 3, "the rest": 5}, "states_at_the_fermi_level_per_eV_per_atom_of_its_element": {"Ba 5d": 0.27, "Ru 4d": 0.28, "Ga 4s": 0.015, "Ga 4p": 0.19}}, "structure": {"cell": {"a": 4.755, "c": 10.395}, "sites": [["Ba", "1a", 0, 0, 0], ["Ba", "1b", 0, 0, 0.5], ["Ru", "2h", 0.5, 0.5, 0.2249], ["Ga", "1c", 0.5, 0.5, 0], ["Ga", "4i", 0, 0.5, 0.2505]], "relaxed_in": "r²SCAN", "starting_structure": "a calculated one from the Alexandria database"}, "ground_state": {"method": "r²SCAN", "program": "our DFT code", "energy_above_hull_meV_per_atom": 52, "magnetic_order": "none"}, "notes_on_the_results": {"notes": ["Within 1.5 eV of the Fermi level the density of states, per eV and atom and averaged over about 0.1 eV, is highest (0.71) at +0.75 eV. It stays above half of that from +0.43 to +1.08 eV. Within 1.5 eV of the Fermi level it is lowest (0.25) at the Fermi level."]}, "run_times": {"this_property": ["Our DFT code, r²SCAN single point with density of states, 2 runs (9 atoms, 256 k-points, 1,372-point k-mesh for the density of states): 13 to 16 s each on 16 vCPUs (AMD EPYC).", "Of these, the runs added for the analysis of the shells (methods run: r²SCAN) used 3.5 vCPU-minutes.", "Of these, the runs added for the analysis of the Fermi level (methods run: r²SCAN) used 4.3 vCPU-minutes.", "A calculation may also rest on runs that weren't added for it."]}}